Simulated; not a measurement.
{"formula": "AlVO4", "space_group": "I-4", "property": "point defect", "of": {"defect": "O vacancy"}, "method": {"name": "HSE06 supercell at one k-point, with the atoms held where r²SCAN left them after a search in PBEsol, and corrected for its size", "program": "VASP 6.6.1, with our DFT code for the band gap and the permittivities, and pydefect 0.10.1 for the correction", "known_error": "Seven anion vacancies' levels were 0.5 eV from measured ones on average."}, "notes": ["Charges from +2 to −2 were calculated, in a supercell of 48 atoms whose images lie 11.1 Å apart. There, at one mean-value k-point, away from Γ, VASP relaxed twelve defect structures with PBEsol, and then, with r²SCAN, the best at each charge that the defect held. A relaxation stops, often at its first step in the second functional, once it is predicted to gain under 4 meV more in the first or 8 meV in the second, and that gain is counted. One that runs out of steps may have up to 50 meV left. The size correction (after Kumagai and Oba) uses a static permittivity of 4.4 to 4.5 by axis.", "The remaining notes are on the crystal's structure and ground state.", "In our tests on thirteen oxides of pentavalent V, the gap in r²SCAN was from 13% narrower than the measured one to 30% wider, and more often wider."], "caution": "Some of these results are doubtful; see the notes after them.", "structure": {"cell": {"a": 5.547, "c": 7.937}, "sites": [["Al", "2a", 0, 0, 0], ["V", "2c", 0, 0.5, 0.25], ["O", "8g", 0.0438, 0.2536, 0.1267]], "relaxed_in": "r²SCAN", "starting_structure": "a calculated one from the Open Quantum Materials Database"}, "values": {"host_band_gap_eV": 5.02, "stable_charges": [2, 1, 0, -1], "further_charges_may_be_stable": true, "transition_levels": [{"charges": "+2/+1", "above_valence_band_eV": 0.04, "below_conduction_band_eV": 4.98}, {"charges": "+1/0", "above_valence_band_eV": 3.08, "below_conduction_band_eV": 1.93}, {"charges": "0/-1", "above_valence_band_eV": 5.01, "below_conduction_band_eV": 0.01}]}, "ground_state": {"method": "r²SCAN", "program": "our DFT code", "energy_above_hull_meV_per_atom": 40, "magnetic_order": "none"}, "notes_on_the_results": {"notes": ["VASP then ran HSE06 on four of the defect's structures and on the perfect cell, with the atoms held. Those are the states that were stable in r²SCAN or might become so, and the hybrid hasn't tested any other charge. The valence-band top is the perfect cell's highest level, moved by r²SCAN's step from its k-point to the true top, and the gap of 5.0 eV is HSE06's by our DFT code.", "As the Fermi level rises through the gap, the defect's charge goes from +2 to +1, then 0, then −1. (+2/+1) lies 0.04 eV above the valence-band top and 4.98 eV below the conduction-band bottom. (+1/0) lies 3.08 eV above the valence-band top and 1.93 eV below the conduction-band bottom. (0/−1) lies 5.01 eV above the valence-band top and 0.01 eV below the conduction-band bottom.", "Counting from the valence-band top, the study from r²SCAN's energies, in the same gap, has (+2/+1) at 0.31 eV; (+1/0) at 2.81 eV.", "At a charge of +2, its nearest V (at first 1.70 Å away) moves about 0.05 Å outwards, and its nearest Al (at first 1.75 Å away) moves about 0.8 Å outwards. At a charge of +1, with one unpaired electron and 87% of the atoms' spin on one V, its nearest V (at first 1.70 Å away) moves about 0.15 Å outwards, and its nearest Al (at first 1.75 Å away) moves about 0.6 Å outwards. At a charge of 0, its nearest V (at first 1.70 Å away) moves about 0.15 Å inwards, and its nearest Al (at first 1.75 Å away) moves about 0.3 Å inwards. At a charge of −1, with one unpaired electron and 90% of the atoms' spin on one V, its nearest V (at first 1.70 Å away) moves about 0.2 Å inwards, and its nearest Al (at first 1.75 Å away) moves about 0.3 Å inwards.", "At a charge of −1, HSE06 leaves a force of 2.7 eV/Å, net of any in the perfect cell, on an atom, so that state might gain up to some tenths of an eV by relaxing.", "That near the valence-band top, and at so high a charge, (+2/+1) may not lie in the gap at all, given the error of the correction for the cell's size.", "The study in r²SCAN has these doubts, which the hybrid hasn't tested. At a charge of +2, the V that has lost its O may regain a fourth bond by sharing an anion from nearby. Two thirds of such vacancies relaxed to that form in our runs, but no starting structure had it, and this one may have missed it. Of eight that missed it and were repeated in a larger supercell, two reached it there, in zircon-type YVO₄ and ScVO₄, and their energies fell by 1.7 and 1.0 eV. So here the energy at +2 may be too high, and a level too low or missing.", "The level (0/−1) lies so near the conduction-band bottom that the charge −1 may not be stable. In the study in r²SCAN, the last hole at a charge of +2 is bound hardly more deeply, if at all, than one that traps itself in the perfect crystal, which gains 0.49 eV with its self-interaction avoided. So it may belong or pass to the host, and that charge may not be stable. In the study in r²SCAN, the last electron at a charge of −1 is bound hardly more deeply, if at all, than one that traps itself in the perfect crystal, which gains 0.87 eV with its self-interaction avoided. So it may belong or pass to the host, and that charge may not be stable. In such a compound of V, HSE06's gap may be too wide as well as too narrow, and the levels' depths err with it.", "The remaining notes are on the crystal's structure and ground state.", "The crystal's relaxation moved far from the starting structure.", "The crystal lies 40 meV per atom above another structure of this formula, one from the Materials Project in space group P-1."]}, "run_times": {"this_property": ["Our DFT code, r²SCAN single point (6 atoms, 4×4×4 k-mesh): 5 s on 4 vCPUs (AMD EPYC).", "Our DFT code, HSE06 single point with band energies (6 atoms, 4×4×4 k-mesh, bands at 1 k-point): 13 s on 16 vCPUs (AMD EPYC).", "Our DFT code, r²SCAN single point with band energies (6 atoms, 6×6×6 k-mesh, bands at 4 k-points): 6 s on 4 vCPUs (AMD EPYC).", "Our DFT code, r²SCAN DFPT Γ-point phonons, permittivity and Born charges with their ground state (6 atoms, 4×4×4 k-mesh, further k-points of its own for the field's response): 20 s on 4 vCPUs (AMD EPYC).", "pydefect, finite-size charge corrections, 15 runs: 2 to 3 s each on 4 vCPUs (AMD EPYC), summing to 34 s.", "Its runs, timed or not, include those on the perfect crystal, and the semilocal search for the defect's structures."]}}